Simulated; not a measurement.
{"formula": "Y3Co2", "space_group": "Cmmm", "property": "orbital make-up of the electronic states", "method": {"name": "r²SCAN, with Löwdin's projections of the states", "program": "our DFT code", "known_error": "In our tests on 61 crystals, our DFT code and VASP agreed within 0.05 eV on a centre and 1 point on a share nine times in ten, but another choice of orbitals often changes a share by 10 to 60% of itself, and typically moves a centre by 0.1 eV, or by 0.3 for an early metal's d and 0.7 for a metal's p."}, "notes": ["Our DFT code projects the states on free atoms' orbitals, made orthogonal by Löwdin's method, and our own script averages over energy, so counts and shares are approximate.", "A shell's centre is the mean energy of the middle 80% of its filled states, over all its element's atoms, and its marks are the means around their 10% and 90% points. Its count includes its share of the bonds, so a formally empty shell has one too.", "Energies are from the Fermi level, and states are counted down to −12 eV, or −17 for Y 4d. A shell may have gaps between its marks, so its centre is a mean and needn't be a level. Weight in a distant band can pull a mark far out, and the centre too.", "Densities of states are of both spins, and are converged to about 5%, except beside narrow peaks and in dips. Those at the Fermi level are averaged over about 0.1 eV, so beside a steep edge they take in its tail.", "The rest of the states lies in shells that aren't named, such as most elements' outer s, or in no orbital, as between the atoms. Most metals' empty p shells aren't projected on, so their neighbours' counts and shares take in part of that weight.", "The d shell of Y is wide enough to take in part of the neighbours' states, so its weight in the filled states and at the Fermi level can be too high.", "The remaining notes are on the crystal's structure and ground state.", "r²SCAN puts the magnetic metals Cr, Fe and Co too low in energy beside many of their compounds, so one that has been made can seem unstable, most of all where that element is among its competing phases.", "r²SCAN can give a metal moments that are too large, or that the real one lacks, and can choose the wrong order."], "structure": {"cell": {"a": 3.888, "b": 14.644, "c": 4.122}, "sites": [["Y", "2a", 0, 0, 0], ["Y", "4j", 0, 0.3516, 0.5], ["Co", "4i", 0, 0.2117, 0]], "relaxed_in": "r²SCAN", "starting_structure": "a calculated one from the Alexandria database"}, "values": {"filled_shells": {"Y 4d": {"electrons_per_atom": 2.1, "centre_eV": -1.57, "lower_mark_eV": -3.4, "upper_mark_eV": -0.3}, "Co 3d": {"electrons_per_atom": 7.9, "centre_eV": -2.22, "lower_mark_eV": -3.7, "upper_mark_eV": -0.9}}, "states_at_the_fermi_level_per_eV_per_atom": 0.46, "mean_states_per_eV_per_atom_in_ranges_from_the_fermi_level": {"−1.5 to 0 eV": 1.09, "−0.3 to 0 eV": 0.55, "0 to 0.3 eV": 0.86, "0 to 1.5 eV": 1.28}, "shares_at_the_fermi_level_percent": {"Y 4d": 59, "Co 3d": 24, "the rest": 18}, "states_at_the_fermi_level_per_eV_per_atom_of_its_element": {"Y 4d": 0.45, "Co 3d": 0.27}}, "ground_state": {"method": "r²SCAN", "program": "our DFT code", "energy_above_hull_meV_per_atom": 42, "magnetic_order": "antiferromagnetic"}, "notes_on_the_results": {"notes": ["Within 1.5 eV of the Fermi level the density of states, per eV and atom and averaged over about 0.1 eV, is highest (1.74) at +0.65 eV. Within 1.5 eV of the Fermi level it is lowest (0.40) at −0.05 eV."]}, "run_times": {"this_property": ["Our DFT code, r²SCAN single point with density of states (10 atoms, 500 k-points, 2,592-point k-mesh for the density of states, spin-polarised): 2.3 min on 16 vCPUs (Intel Xeon)."]}}